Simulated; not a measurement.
{"formula": "Rb4NaCd3F12", "space_group": "Im-3m", "property": "optical response and colour of a metal", "method": {"name": "r²SCAN", "program": "dft", "known_error": "In our tests on 21 metals, its reflectance near 633 nm missed the measured one by 4 percentage points in the median, but by 19 to 28 in copper, TiN and AuAl₂, and in an earlier test by 38 in VN."}, "notes": ["The spectrum is that of independent particles, without local fields or spin–orbit coupling. The free electrons' damping isn't calculated, but taken as 0.1 eV. The transitions between bands are smeared by 0.1 eV, and their lifetimes, which would smooth peaks and dips, are left out.", "A reflectance is a flat surface's at normal incidence, and the colour is that of its mirror reflection in daylight. They and ε are means over polarisations. The film is free-standing and has that mean ε, and the sunlight is AM1.5G. The sphere is far smaller than the wavelength, and a value for a range is a mean over photon energy.", "These are the figures of the magnetic order that is given, and can change much with that order. The plasma energy and colour can be far off if the moments are false.", "The lowest plasmon is taken as the first energy at which ε₁ rises through zero with an ε₂ under 2, or under 5 if that zero is sharp. The strongest peak of energy loss can lie far higher.", "The remaining notes are on the crystal's structure and ground state.", "Without a U, r²SCAN can turn an insulating oxide or halide with moments into a metal.", "r²SCAN can give a metal moments that are too large, or that the real one lacks, and can choose the wrong order."], "caution": "The crystal's structure or ground state is in some doubt; see the notes after the results.", "structure": {"cell": {"a": 8.769}, "sites": [["Rb", "8c", 0.25, 0.25, 0.25], ["Na", "2a", 0, 0, 0], ["Cd", "6b", 0, 0.5, 0.5], ["F", "12d", 0.25, 0, 0.5], ["F", "12e", 0.2576, 0, 0]], "relaxed_in": "r²SCAN", "starting_structure": "a calculated one from the Alexandria database"}, "values": {"unscreened_plasma_energy_of_free_electrons_eV": 1.1, "lowest_plasmon_eV": 0.84, "interband_onset_eV": null, "width_of_clear_window_above_plasmon_eV": 6.73, "reflectance_percent": {"450 nm": 1, "550 nm": 4, "633 nm": 4, "650 nm": 4}, "permittivity_at_633_nm": {"ε1": 1.8, "ε2": 0.81}, "interband_ε2": {"0.5 eV": 0.83, "0.75 eV": 0.23, "1 eV": 0.49, "1.25 eV": 0.96, "1.5 eV": 0.72, "2 eV": 0.79, "3 eV": 0.01, "5 eV": 0.0}, "colour_CIELAB": {"L*": 21, "a*": -8, "b*": 16, "C*": 18}, "sunlight_absorbed_by_an_opaque_piece_percent": 91, "daylight_through_a_10_nm_film_percent": 93, "absorption_of_a_small_sphere_in_water_um2_per_um3": {"400 to 700 nm": 3.7, "700 to 1350 nm": 4.4}, "mean_interband_ε2_from_800_to_2500_nm": 0.59}, "ground_state": {"method": "r²SCAN", "program": "dft", "energy_above_hull_meV_per_atom": 0, "magnetic_order": "ferromagnetic", "kind_of_order_is_decided_in_this_method": false}, "notes_on_the_results": {"notes": ["With the transitions between bands, the lowest plasmon lies at 0.84 eV, where the mean ε₁ rises through zero and ε₂, with the free electrons' part, is 0.38.", "Up to 8 eV, the mean ε₂ of the transitions between bands has local peaks of 0.97 at 1.2 eV and 0.86 at 2.4 eV. It is already over 1 at 0.3 eV, the lowest energy that is looked at, so no onset is given. But it falls under 1 higher up. Counting only energies below 5 eV, it stays there longest from 0.48 eV, and that stretch ends at 7.57 eV. It stays under 1 from the plasmon up to 7.57 eV, which is a clear window of 6.73 eV.", "Between 0.5 and 5 eV, a small sphere of it in water absorbs with its most prominent peak at 0.59 eV, where its cross-section for each volume is 58 μm² per μm³ and ε is −3.3 + 1.0i. The sphere's plasmon needs ε₁ near −3.5 and a small ε₂.", "The remaining notes are on the crystal's structure and ground state.", "The ground state's Fermi level lies about 0.1 eV below a gap of about 4.8 eV, with 1 hole between them for every 20 atoms. A functional without exact exchange, or a high symmetry, can spread out a carrier that the real crystal traps."]}, "run_times": {"this_property": ["r²SCAN single point with independent-particle optics (20 atoms, 7×7×7 k-mesh, 195 bands, k·p interpolation between the k-points, spin-polarised): 41 s on 16 vCPUs (AMD EPYC)."]}}